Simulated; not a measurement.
{"formula": "CsBiVCl6", "space_group": "P312", "property": "magnetic ground state among collinear orders", "method": {"name": "r²SCAN+U+rVV10 (U = 1 eV on V)", "program": "dft", "known_error": "On oxides and halides with a U in our tests, it told rightly whether a magnet has a net moment or is an antiferromagnet in 158 of 184, missed measured ordered moments by 0.3 μB on average, and gave an order to 10 of 11 that really have none. Its competing phases and elements may have used any of our builds. Put on one zero, their energies agreed within 0.13 meV per atom in nine of ten, but about one magnetic run in fifty ended in another state."}, "notes": ["The moments are spins alone, and a site's is that within a sphere whose radius is about 0.4 of its atom's shortest bond.", "The values with spin–orbit coupling rest on a further run, with no atom moved and the spins started along c. All the others leave it out.", "In our tests on five chlorides and bromides, the gap in r²SCAN with a U was up to 1.5 eV too narrow.", "With spin–orbit coupling a gap in r²SCAN+U+rVV10 is usually too narrow, so it needn't be nearer the real one than the gap without."], "caution": "Some of these results are doubtful; see the notes after them.", "structure": {"cell": {"a": 6.754, "c": 7.691}, "sites": [["Cs", "1a", 0, 0, 0], ["Bi", "1d", "1/3", "2/3", 0.5], ["V", "1f", "2/3", "1/3", 0.5], ["Cl", "6l", 0.3788, 0.0239, 0.3069]], "relaxed_in": "r²SCAN+U+rVV10 (U = 1 eV on V)", "starting_structure": "a calculated one from the Alexandria database"}, "values": {"magnetic_order": "ferromagnetic", "kind_of_order_is_decided_in_this_method": false, "net_moment_μB_per_formula_unit": 3.0, "magnetisation_T": 0.12, "site_moments_μB": {"V": 2.51}, "with_spin_orbit": {"sizes_of_spin_moments_μB": {"V": 2.5}, "net_spin_moment_μB_per_formula_unit": 2.99}, "without_it_on_the_same_k_points": {"sizes_of_spin_moments_μB": {"V": 2.51}, "net_spin_moment_μB_per_formula_unit": 3.0}, "list_of_orders": [{"order": "spins opposed in 2/3 of the V–V pairs at 6.75 Å and all at 7.69 Å", "energy_meV_per_magnetic_atom": -0.1}, {"order": "spins opposed in 2/3 of the V–V pairs at 6.75 Å and none at 7.69 Å", "energy_meV_per_magnetic_atom": 0.0}, {"order": "parallel spins", "energy_meV_per_magnetic_atom": 0}, {"order": "spins opposed in none of the V–V pairs at 6.75 Å and all at 7.69 Å", "energy_meV_per_magnetic_atom": 0.0}]}, "ground_state": {"method": "r²SCAN+U+rVV10", "program": "dft", "energy_above_hull_meV_per_atom": 50}, "notes_on_the_results": {"notes": ["By their coarse meshes of k-points, the list's energies can be several meV off.", "The lowest orders that were compared lie within 1 meV per magnetic atom of each other, so in this method the crystal would order only below about 10 K, if at all, unless other pairs of spins couple more strongly.", "The magnetic order is undecided, since the lowest states are too close to rank with confidence. One of them has opposed spins and no net moment, and the values are for another.", "No state is clearly lower than this one, of those found from five collinear starts. The list's distances and energies, per V, are from rougher runs with fewer k-points, on the structure relaxed from parallel spins. With the full k-points, and relaxed only where that promised a gain, the best other state lies 0.1 meV per V lower. That is so slight that parallel spins are shown by convention. The gap depends on the order: in r²SCAN+U+rVV10 and on the same k-points, another state, with opposed spins and no net moment, has a gap that is 0.09 eV wider. The list leaves out the state without moments, which lies at +3148."]}}